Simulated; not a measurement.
{"formula": "Sr4V4O11", "space_group": "Pm", "property": "orbital make-up of the electronic states", "method": {"name": "r²SCAN+U (U = 1 eV on V), with Löwdin's projections of the states", "program": "our DFT code", "known_error": "In our tests on eleven compounds of Cr to Ni, VASP's U, which acts on other orbitals than our DFT code's, gave the d states 1 to 9 points more of the valence edge, in one made the lowest empty state another band's, and moved the d states' centre up by up to 0.4 eV and the anion's p down by up to 0.6 in the five where those were compared, while another choice of orbitals often changes a share by 10 to 60% of itself."}, "notes": ["Our DFT code projects the states on free atoms' orbitals, made orthogonal by Löwdin's method, and our own script averages over energy, so counts and shares are approximate.", "A shell's centre is the mean energy of the middle 80% of its filled states, over all its element's atoms, and its marks are the means around their 10% and 90% points. Its count includes its share of the bonds, so a formally empty shell has one too.", "What a shell has below the lowest energy that is counted, as in the 2s bands of N, O and F, is left out, so its count can be short.", "Energies are from the valence-band top, and states are counted down to −12 eV. A shell may have gaps between its marks, so its centre is a mean and needn't be a level. Weight in a distant band can pull a mark far out, and the centre too.", "The U lowers the filled states of the shell that it acts on and raises the empty ones, so these figures depend on its size.", "The shares of the highest filled and the lowest empty state are means over any states that are degenerate with them. Those within 0.3 eV can differ, since a flatter band nearby can outweigh that state.", "The rest of the states lies in shells that aren't named, such as most elements' outer s, or in no orbital, as between the atoms. Most metals' empty p shells aren't projected on, so their neighbours' counts and shares take in part of that weight.", "The empty d shell of Sr is projected on for the shares, and not for the counts.", "The d shell of Sr is wide enough to take in part of the neighbours' states, so its weight in the filled states can be too high.", "The remaining notes are on the crystal's structure and ground state.", "In our tests on oxides, the gap in r²SCAN with a U missed measured ones by 0.5 eV on average, and was about as often too wide as too narrow.", "r²SCAN+U can choose the wrong magnetic order, or give one to a crystal that really has none."], "caution": "The crystal's structure or ground state is in some doubt; see the notes after the results.", "structure": {"cell": {"a": 5.548, "b": 7.708, "c": 5.529, "beta": 90.72}, "sites": [["Sr", "2c", 0, 0.2295, 0], ["Sr", "2c", 0.4829, 0.2366, 0.5016], ["V", "1a", 0.506, 0, 0.9948], ["V", "1a", 0.9897, 0, 0.5014], ["V", "1b", 0.4586, 0.5, 0.0162], ["V", "1b", 0.9864, 0.5, 0.4824], ["O", "1a", 0.2489, 0, 0.2494], ["O", "1a", 0.2424, 0, 0.7568], ["O", "1a", 0.7413, 0, 0.7447], ["O", "1a", 0.7486, 0, 0.2451], ["O", "1b", 0.1974, 0.5, 0.2078], ["O", "1b", 0.2658, 0.5, 0.7266], ["O", "1b", 0.6924, 0.5, 0.3206], ["O", "2c", 0.5325, 0.2718, 0.98], ["O", "2c", 0.9871, 0.2478, 0.5087]], "relaxed_in": "r²SCAN+U (U = 1 eV on V)", "starting_structure": "a calculated one from the Open Quantum Materials Database"}, "values": {"filled_shells": {"V 3d": {"electrons_per_atom": 3.1, "centre_eV": -3.61, "lower_mark_eV": -6.1, "upper_mark_eV": -0.3}, "O 2p": {"electrons_per_atom": 5.1, "centre_eV": -4.27, "lower_mark_eV": -6.0, "upper_mark_eV": -2.5}}, "shares_within_0.3_eV_of_the_valence_band_top_percent": {"V 3d": 67, "O 2p": 27, "Sr 4d": 3, "the rest": 3}, "shares_within_0.3_eV_of_the_conduction_band_bottom_percent": {"V 3d": 75, "O 2p": 20, "Sr 4d": 3, "the rest": 2}, "shares_of_the_highest_filled_state_percent": {"V 3d": 68, "O 2p": 26, "Sr 4d": 3, "the rest": 3}, "shares_of_the_lowest_empty_state_percent": {"V 3d": 73, "O 2p": 17, "Sr 4d": 6, "the rest": 4}, "other_spins_edge_below_the_valence_band_top_eV": 1.91, "other_spins_edge_above_the_conduction_band_bottom_eV": 0.58, "top_and_bottom_have_opposite_spins": false}, "ground_state": {"method": "r²SCAN+U", "program": "our DFT code", "energy_above_hull_meV_per_atom": 31, "magnetic_order": "ferromagnetic", "kind_of_order_is_decided_in_this_method": false}, "notes_on_the_results": {"notes": ["The remaining notes are on the crystal's structure and ground state.", "The magnetic order is undecided, since the runs disagree on how the lowest states rank.", "The electrons with a U may settle in several states, and this is the lowest that a search found in this cell."]}, "run_times": {"this_property": ["Our DFT code, r²SCAN+U single point with density of states, 2 runs (19 atoms, 144 k-points, 800-point k-mesh for the density of states, spin-polarised): 2.8 to 2.9 min each on 16 vCPUs (AMD EPYC).", "Of these, the runs added for the analysis of the shells (methods run: r²SCAN+U) used 47 vCPU-minutes.", "Of these, the runs added for the analysis of the band edges (methods run: r²SCAN+U) used 45 vCPU-minutes.", "A calculation may also rest on runs that weren't added for it."]}}